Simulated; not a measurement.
{"material": "amorphous Si₅₀K₃₀B₂₀ oxide", "nominal_atomic_percent": {"B": 8.16, "K": 12.24, "O": 59.18, "Si": 20.41}, "how_its_cells_were_made": "The learned potential PET-MAD-S 1.6 cooled 6 melts of about 98 atoms (starting temperature 3900 to 4500 K) at 110 to 120 K/ps, with its pressure corrected to DFT's, to 45% of their starting temperature, and then to 300 K in a few ps. VASP, in r²SCAN+rVV10 without spin, then relaxed each glass's atoms and volume at 0 K. Springs kept the hot anions from pairing. So fast a quench leaves more disorder than a real glass has, and the composition may really crystallise or unmix.", "caution": "Some of these results are doubtful; see the notes after them.", "cell": "Number 3 of 6. One cell's values scatter about the glass's.", "atoms_in_the_cell": {"B": 8, "K": 12, "O": 58, "Si": 20}, "structure": {"method": "A learned potential's quench, last relaxed in r²SCAN+rVV10 by our DFT code.", "cubic_cell_side_angstrom": 11.648, "positions_angstrom": {"B": [[5.22, 7.85, 9.81], [3.44, 10.9, 9.3], [2.41, 3.21, 2.46], [8.25, 10.95, 1.26], [6.32, 2.04, 0.96], [10.44, 11.27, 7.27], [2.3, 10.14, 5.07], [4.01, 4.37, 3.79]], "K": [[11.17, 2.95, 1.31], [4.51, 1.09, 6.49], [5.24, 10.88, 3.27], [3.0, 0.79, 0.42], [0.6, 0.63, 3.97], [8.06, 1.55, 4.8], [7.62, 4.79, 10.74], [1.08, 8.94, 8.59], [6.71, 0.21, 10.07], [4.81, 9.06, 6.36], [7.14, 7.81, 2.99], [11.08, 11.51, 10.58]], "O": [[8.67, 9.1, 5.83], [7.63, 9.78, 8.17], [4.58, 4.81, 9.92], [9.7, 3.81, 6.31], [7.69, 10.24, 2.15], [10.35, 2.61, 3.94], [2.5, 7.04, 4.55], [10.54, 7.32, 9.65], [7.03, 3.07, 0.9], [6.68, 10.9, 5.88], [6.53, 2.74, 6.44], [4.45, 7.3, 10.8], [2.09, 9.14, 6.14], [4.64, 8.29, 3.46], [9.49, 6.63, 0.34], [9.69, 7.06, 7.19], [2.48, 6.43, 9.33], [10.85, 2.42, 8.22], [8.8, 0.0, 0.37], [10.71, 7.03, 2.75], [6.84, 4.89, 8.14], [7.11, 7.11, 6.41], [4.04, 3.58, 7.64], [3.86, 4.04, 5.1], [3.73, 3.38, 2.88], [3.04, 11.19, 5.07], [5.17, 7.32, 8.54], [1.55, 9.56, 3.99], [5.08, 5.86, 6.64], [9.15, 11.48, 6.73], [11.63, 7.62, 5.11], [0.33, 6.21, 7.88], [1.46, 4.08, 9.06], [2.43, 10.7, 10.04], [2.65, 7.02, 2.03], [4.46, 11.06, 8.58], [3.35, 2.43, 9.9], [8.34, 2.83, 8.45], [2.48, 5.41, 6.89], [0.47, 2.9, 5.94], [9.89, 4.88, 8.77], [2.86, 5.33, 0.07], [5.62, 0.98, 0.97], [10.73, 10.48, 8.27], [8.62, 8.9, 10.51], [7.57, 7.11, 8.87], [0.48, 6.14, 0.75], [0.87, 2.02, 10.74], [6.08, 8.87, 10.12], [4.39, 5.62, 3.4], [10.92, 8.51, 0.36], [11.42, 0.43, 6.58], [5.92, 2.68, 9.13], [1.71, 4.45, 2.26], [9.12, 6.79, 4.71], [1.64, 1.68, 8.09], [11.19, 5.07, 4.57], [1.81, 2.07, 2.27]], "Si": [[7.51, 8.66, 9.31], [3.58, 5.97, 10.44], [0.31, 1.83, 7.17], [4.45, 3.36, 9.19], [10.82, 3.55, 5.1], [1.72, 2.51, 9.53], [8.63, 7.53, 6.09], [6.32, 6.39, 7.69], [10.68, 6.57, 4.31], [1.96, 5.74, 1.34], [3.93, 4.77, 6.53], [1.69, 5.46, 8.28], [1.47, 8.2, 4.93], [7.95, 10.37, 6.62], [3.64, 7.09, 3.35], [9.8, 7.91, 10.94], [9.7, 3.49, 7.9], [10.89, 7.05, 1.18], [6.86, 3.27, 7.86], [10.45, 6.33, 8.37]]}}, "density": {"method": "The volume that VASP's r²SCAN+rVV10 gave after the learned potential's quench.", "known_error": "It was 4% from the measured density (root mean square) in 45 oxide glasses and dense films.", "g_per_cm3": 2.15}, "thermal_conductivity": {"method": "Calculated by the harmonic theory of Allen and Feldman, in r²SCAN+rVV10 without spin, by our plane-wave PAW DFT code. That relaxed the cell's atoms again at its volume, to 0.003 eV/Å, and found its force constants by perturbation theory, at 500 eV and Γ. They were interpolated to 4×4×4 wavevectors, with the long-ranged forces of the Born charges. A mode's diffusivity sums its couplings to the others by the heat flux, and we gave that sum's delta function a Gaussian's standard deviation of 1.3 meV, which is four spacings of the lower half of the modes. The modes have Bose–Einstein statistics, and the structure is frozen at every temperature. Anharmonicity, the long free paths of sound waves, any electrons' heat and a film's interfaces are left out.", "known_error": "It usually reads low, and it failed its check on films. For about 55 bulk oxide glasses at room temperature, it gave a median 0.8 of the measured value, and 0.65 to 1.1 for eight in ten. About a quarter of those were measured as diffusivities, which we multiplied by our own heat capacities. For 19 oxide and nitride films the median was 0.8 too, but that range was 0.5 to 1.6, and it predicted the changes between one laboratory's films no better than assuming none. In–Zn and In–Ga–Zn oxides read 0.45 to 0.75, and no oxide of Hf or Zr could be checked. Other temperatures are nearly unchecked, and the cold values can be much lower still, as Si₃N₄'s was at 100 K.", "cautions": ["Some of these results are doubtful; see the notes after them."], "at_300_k_w_per_m_k": 0.52, "along_x_y_and_z_at_300_k_w_per_m_k": [0.65, 0.376, 0.535], "by_temperature_w_per_m_k": {"100 K": 0.308, "150 K": 0.391, "200 K": 0.448, "250 K": 0.489, "300 K": 0.52, "400 K": 0.564, "500 K": 0.592, "600 K": 0.611}, "notes_on_the_results": {"cautions": ["In this cell, some interpolated modes away from Γ are imaginary, and are left out."]}}, "dielectric_response": {"method": "Perturbation theory in r²SCAN+rVV10 by our DFT code, on a shifted 2×2×2 mesh, with the ions' part from the harmonic modes at Γ. One soft mode can dominate that part in a cell.", "known_error": "These weren't themselves checked against measurements. In 356 oxide cells both constants were a median 2% above those of a method in VASP, whose static constant erred by about 25% against measured oxides. That one was 1.6 to 1.8 times too high for five of nine films with much La or Zr, and only 0.4 to 0.6 of the four highest measured constants, those of Nb₂O₅, SrTa₂O₆, LaLuO₃ and a bismuth borate.", "electronic_dielectric_constant": 2.12, "static_dielectric_constant": 5.31, "mean_born_charges_e": {"B": 1.68, "K": 1.17, "O": -1.52, "Si": 3.03}}, "notes_on_the_results": {"caution": ["In this cell, as last relaxed in r²SCAN+rVV10 by our DFT code, boron has only two neighbours within 2 Å at 3 of 8 sites. The learned potential's fast quench often leaves such atoms, which a real glass needn't have. In r²SCAN+rVV10, cells with them typically have a harmonic mode at 1,800 to 2,100 cm⁻¹, which cells without them lack."]}, "run_times": ["r²SCAN+rVV10 relaxation, perturbation theory with a field and Allen–Feldman sums in our DFT code (98 atoms): 481 s on 16 vCPUs (AMD EPYC)."]}